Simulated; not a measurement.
{"formula": "Sm2Zr2O7", "space_group": "Fd-3m", "property": "elastic stiffness", "method": {"name": "r²SCAN, from the stresses under strains of about 1% with the atoms relaxed, at 0 K", "program": "our DFT code", "known_error": "In our tests of r²SCAN on semiconductors and insulators without moments, the bulk modulus was typically 6% from the measured one (167 crystals), and the shear modulus 4%, mostly too high (57)."}, "notes": ["The constants are the independent ones, in Voigt's notation.", "The first three moduli are a polycrystal's, as Hill's means of Reuss's and Voigt's bounds, and they give the sound speeds and the Debye temperature. The hydrostatic bulk modulus is a single crystal's, in the limit of zero pressure. The minimum conductivity is Cahill's estimate of what vibrations alone would carry in the same solid fully disordered, at high temperature, and isn't the crystal's.", "An elastically stable crystal can still have unstable vibrations.", "With 4f held in the core, any softening from those electrons' order or their response to a strain is left out. In our tests on 19 such crystals of trivalent lanthanides, eight of them elements, the bulk modulus was typically 4% from the measured one.", "The remaining notes are on the crystal's structure and ground state.", "Sm is calculated as trivalent, with its 4f electrons held in the core, so their moment and levels are left out. Its PAW file is pslibrary's, regenerated with an added f projector that was set by agreement with VASP.", "Sm's empty 4f level may really lie below the conduction band, and narrow the gap.", "The gap in r²SCAN is usually too narrow, unless a real 4f level lies inside it."], "caution": "The crystal's structure or ground state is in some doubt; see the notes after the results.", "structure": {"origin_choice": 2, "cell": {"a": 10.619}, "sites": [["Sm", "16c", 0, 0, 0], ["Zr", "16d", 0.5, 0.5, 0.5], ["O", "8a", 0.125, 0.125, 0.125], ["O", "48f", 0.4133, 0.125, 0.125]], "relaxed_in": "r²SCAN", "starting_structure": "a calculated one from the Materials Project"}, "values": {"bulk_modulus_GPa": 178, "shear_modulus_GPa": 96.4, "young_modulus_GPa": 245, "poisson_ratio": 0.27, "elastically_stable": true, "elastic_constants_GPa": {"C11": 309, "C12": 112, "C44": 95.2}, "density_g_per_cm3": 6.6, "hydrostatic_bulk_modulus_GPa": 178, "bulk_modulus_bounds_GPa": [178, 178], "shear_modulus_bounds_GPa": [96.4, 96.4], "universal_anisotropy_index": 0.0, "bulk_over_shear_modulus": 1.85, "young_moduli_along_x_y_z_GPa": [249, 249, 249], "linear_compressibilities_along_x_y_z_per_TPa": [1.87, 1.87, 1.87], "longitudinal_sound_speed_km_per_s": 6.81, "transverse_sound_speed_km_per_s": 3.82, "mean_sound_speed_km_per_s": 4.25, "debye_temperature_K": 530, "minimum_lattice_thermal_conductivity_W_per_m_K": 1.4}, "measured": ["The measured bulk modulus is 173 GPa (quoted by Zhang et al., Scientific Reports, 2017).", "The measured isotropic shear modulus is 91 GPa (quoted by Zhang et al., Scientific Reports, 2017).", "The measured isotropic Young's modulus is 220.1 GPa, from pulse-echo speeds of sound, on a sintered polycrystal (Wright et al., arXiv:1912.11734, 2019).", "The measured isotropic Poisson's ratio is 0.278 (quoted by Zhang et al., Scientific Reports, 2017).", "Crystals usually soften as they warm, so a modulus that is measured at room temperature tends to lie below the true one at 0 K.", "Measured: Debye temperature 513.3 K (from elastic constants, ultrasonic pulse-echo).", "Measured: Poisson's ratio 0.278 (ultrasonic pulse-echo).", "Measured: Young's modulus 220.1 GPa (polycrystal, 100% dense, pulse-echo).", "Measured: Young's modulus 231 GPa (powder).", "Measured: bulk modulus 173 GPa (ultrasonic pulse-echo).", "Measured: density 6.49 g/cm³.", "Measured: density 6490 kg/m³, or 6.49 g/cm³.", "Measured: density 6490 kg/m³.", "Measured: shear modulus 90 GPa (powder).", "Measured: shear modulus 91 GPa (ultrasonic pulse-echo)."], "ground_state": {"method": "r²SCAN", "program": "our DFT code", "energy_above_hull_meV_per_atom": 0, "magnetic_order_without_4f_moments": "none"}, "notes_on_the_results": {"notes": ["The remaining notes are on the crystal's structure and ground state.", "Learned potentials relaxed some other structures of this formula and put them higher, and DFT didn't calculate them, so one may still be lower."]}, "run_times": {"this_property": ["Our DFT code, r²SCAN relaxation in a fixed cell for the elastic constants, 2 runs (22 atoms, 4×4×4 k-mesh, 3 steps): 12 s each on 16 vCPUs (AMD EPYC)."]}}